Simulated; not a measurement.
{"formula": "Tl2Hg3Te4", "space_group": "C2/c", "property": "spin–orbit splittings at the band edges", "method": {"name": "r²SCAN with spin–orbit coupling", "program": "dft", "known_error": "In our tests on 11 semiconductors with no atom heavier than tellurium, r²SCAN's split-off energies were typically 5% under the measured ones (in Carrier and Wei, arXiv:cond-mat/0403409), while its gaps are usually too narrow, and its spin splittings have had only one test against measurement (Sakano et al., arXiv:1205.3005)."}, "notes": ["The bands, and so the gap, were made self-consistent with spin–orbit coupling, with no atom moved.", "The crystal has an inversion, which with time reversal keeps every level twofold, so no band's spins are split.", "The remaining notes are on the crystal's structure and ground state.", "Without spin–orbit coupling, a narrow gap in r²SCAN+rVV10 of a compound of Sb, Te, Hg or Tl can be too wide as well as too narrow.", "With spin–orbit coupling a gap in r²SCAN+rVV10 is usually too narrow, so it needn't be nearer the real one than the gap without."], "caution": "The crystal's structure or ground state is in some doubt; see the notes after the results.", "structure": {"cell": {"a": 12.718, "b": 7.432, "c": 13.809, "beta": 117.38}, "sites": [["Tl", "8f", 0.1561, 0.0887, 0.0424], ["Hg", "4e", 0, 0.1399, 0.25], ["Hg", "8f", 0.0571, 0.3749, 0.6521], ["Te", "8f", 0.1064, 0.3658, 0.4368], ["Te", "8f", 0.1872, 0.0964, 0.7698]], "relaxed_in": "r²SCAN+rVV10", "starting_structure": "a measured one from the Crystallography Open Database"}, "values": {"r²SCAN_gap_without_the_coupling_eV": 0.98, "r²SCAN_gap_with_the_coupling_eV": 0.84, "valence_top_at": "Γ", "conduction_bottom_at": "Γ", "valence_spin_splitting_meV": 0, "valence_spin_splitting_coefficient_α_eV_Å": 0, "conduction_spin_splitting_meV": 0, "conduction_spin_splitting_coefficient_α_eV_Å": 0}, "measured": ["Measured: optical gap 0.9 eV (at an unstated temperature)."], "ground_state": {"method": "r²SCAN+rVV10", "program": "dft", "energy_above_hull_meV_per_atom": 0, "magnetic_order": "none"}, "notes_on_the_results": {"notes": ["Without the coupling, neither edge is a threefold level that lies clear of the other bands, so no split-off energy is given.", "The remaining notes are on the crystal's structure and ground state.", "The ground state's band edges weren't searched for again with spin–orbit coupling, so its gap with that may be too wide."]}, "run_times": {"this_property": ["r²SCAN single point, 2 runs (18 atoms): 10 s (15 k-points) and 25 s (60 k-points) on 4 vCPUs.", "r²SCAN single point with band energies, 2 runs (18 atoms, 50 k-points): 33 s (bands at 22 k-points) and 1.9 min (bands at 90 k-points) on 4 vCPUs.", "r²SCAN+SOC single point with band energies (18 atoms, 30 k-points, with a search for the band edges over many further k-points): 54 s on 16 vCPUs (Intel Xeon).", "Together these used 27 vCPU-minutes."]}}